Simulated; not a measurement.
{"formula": "CuFeS2", "space_group": "I-42d", "property": "the optical frequencies, with the atoms that move in each", "method": {"name": "lattice dynamics at Γ, starting from the crystal as relaxed in r²SCAN0", "program": "our DFT code", "run_in": "r²SCAN0", "as_run": ["Our DFT code calculated the vibrations at Γ from displacements in r²SCAN0, for the relaxed crystal, in its magnetic order. The force constants come from a coarser k-mesh than usual, on which soft polar vibrations come out too soft."], "in_general": "The harmonic frequencies at the zone centre of the primitive cell are calculated in the ground state's own method and magnetic order, for a metal or an insulator. They leave out the longitudinal shift, anharmonicity and the rest of the zone, so they can't show that a crystal is stable. Against 15 or more crystals' measurements, r²SCAN's and HSE06's highest frequency was typically 2 or 3% off, more if soft. Our DFT code gives the force constants, or VASP the forces on displaced atoms, from which our own scripts take them. The scripts impose the crystal's symmetry and the acoustic sum rule, and find the modes."}, "notes": ["Our DFT code calculated the vibrations at Γ from displacements in r²SCAN0, for the relaxed crystal, in its magnetic order. The force constants come from a coarser k-mesh than usual, on which soft polar vibrations come out too soft."], "structure": {"cell": {"a": 5.318, "c": 10.51}, "sites": [["Cu", "4a", 0, 0, 0], ["Fe", "4b", 0, 0, 0.5], ["S", "8d", 0.2567, 0.25, 0.125]], "relaxed_in": "r²SCAN0", "starting_structure": "a measured one from the Crystallography Open Database"}, "values": {"lowest_optical_vibration_at_Γ_in_cm⁻¹": 78, "highest_vibration_at_Γ_without_the_longitudinal_shift_in_cm⁻¹": 367}, "notes_on_the_results": {"notes": ["Optical vibrations at Γ in cm⁻¹, each with the element that has the largest share of its kinetic energy: 78 (×2, 77% Cu), 98 (49% Cu), 100 (77% Cu), 115 (×2, 48% Fe), 175 (×2, 40% Cu), 201 (55% Fe), 252 (77% S), 255 (×2, 80% S), 278 (100% S), 307 (100% S), 335 (×2, 57% S), 351 (68% S), 358 (×2, 70% S), 359 (100% S), 367 (73% S). In a polar crystal these are the transverse frequencies.", "Each element's frequency in cm⁻¹, if one of its atoms moved in every primitive cell, all in step, with the other atoms held, as a root mean square over sites and directions: Cu 128, Fe 231 and S 285. The root mean square of all the frequencies at Γ, with the three acoustic ones as zero, is 241 cm⁻¹."]}, "run_times": {"this_calculation": ["Our DFT code, r²SCAN0 finite-difference Γ-point phonons with their ground state (8 atoms, 32 k-points, spin-polarised): 45 min on 16 vCPUs (Intel Xeon)."]}}